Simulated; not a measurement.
{"formula": "KPO2F2", "space_group": "Pnma", "property": "surface energy and band edges", "of": {"face": "(0 0 1)", "termination": "2 F, with K at 0.66 Å beneath it as cut"}, "method": {"name": "r²SCAN on a slab, with HSE06 for the band edges that are marked so", "program": "dft", "known_error": "In our tests on ten faces, ionisation energies were on average 0.4 eV off in HSE06 and 0.8 in r²SCAN, and up to 1.1 and 1.7 too low (MgO), and seven faces' affinities 0.3 and 0.4 eV off on average, and up to 0.9 and 1.2; the surface energy is untested."}, "notes": ["The cut breaks 8.2 K–F (2.79 to 3.23 Å) and 8.2 K–O (3.03 Å) bonds per nm², for the two new faces together.", "The slab is bare and stoichiometric. A learned potential (PET-OMat) chose its cut and starting positions, from which r²SCAN relaxed it, with its middle held. A reconstruction may have been missed.", "The remaining notes are on the crystal's structure and ground state.", "The gap in r²SCAN is typically 20 to 30% too narrow, by our tests."], "caution": "Some of these results are doubtful; see the notes after them.", "structure": {"cell": {"a": 7.803, "b": 6.218, "c": 7.624}, "sites": [["K", "4c", 0.145, 0.25, 0.1396], ["P", "4c", 0.1012, 0.25, 0.6902], ["O", "8d", 0.1039, 0.0419, 0.7834], ["F", "4c", 0.2492, 0.25, 0.5501], ["F", "4c", 0.4479, 0.25, 0.9442]], "relaxed_in": "r²SCAN", "starting_structure": "a measured one from the Crystallography Open Database", "slab": {"atoms": 72, "thickness_A": 22.9, "surface_cell": {"a": 6.22, "b": 7.8, "gamma": 90.0}}}, "values": {"surface_energy_J_per_m2": 0.13, "ionisation_energy_eV": 7.51, "electron_affinity_eV": 1.27, "ionisation_energy_hse06_eV": 8.41, "electron_affinity_hse06_eV": 1.03, "gap_at_face_eV": 6.23, "tensile_surface_stress_averaged_over_directions_N_per_m": 0.2, "outer_atoms_move_out_from_slab_middle_A": {"F": 0.1}}, "ground_state": {"method": "r²SCAN", "program": "dft", "energy_above_hull_meV_per_atom": 4, "magnetic_order": "none"}, "notes_on_the_results": {"notes": ["The face is weakly bound and r²SCAN lacks long-range dispersion forces, so its surface energy may be too low.", "The gap is wider than any in our tests, so the band edges may be off by more than in those."]}, "run_times": {"this_property": ["The learned potential PET-OMat, first guess at the structure, which DFT may not use (24 atoms): 15 s on 4 vCPUs (AMD EPYC).", "The learned potential PET-OMat, screening and relaxations of candidate slabs, 4 runs: from 2.4 min (at most 128 atoms, 1 face) to 10 min (at most 128 atoms, 13 faces) on 16 vCPUs, summing to 21 min.", "r²SCAN relaxation in a fixed cell, 8 runs (cell with vacuum): from 36 s (48 atoms, 9 k-points, 8 steps) to 3.2 min (144 atoms, 6 k-points, 10 steps) on 16 vCPUs, summing to 9.9 min.", "r²SCAN single point, 9 runs (cell with vacuum): from 9 s (48 atoms, 12 k-points) to 52 s (72 atoms, 12 k-points) on 16 vCPUs, summing to 4.3 min.", "r²SCAN single point, 6 runs: from 31 s (24 atoms, 48 k-points) to 57 s (48 atoms, 4 k-points, cell with vacuum) on 4 vCPUs (Intel Xeon), summing to 4.2 min.", "r²SCAN single point with band energies, 4 runs (cell with vacuum): from 47 s (72 atoms, 12 k-points, bands at 16 k-points) to 5.5 min (144 atoms, 6 k-points, bands at 14 k-points) on 16 vCPUs, summing to 8.4 min.", "r²SCAN single point with band energies, 2 runs (24 atoms, bands at 1 k-point): 20 s (36 k-points) and 22 s (3×3×3 k-mesh) on 4 vCPUs (Intel Xeon).", "HSE06 single point with band energies (24 atoms, 3×3×3 k-mesh, bands at 2 k-points): 26 s on 16 vCPUs (Intel Xeon).", "HSE06 single point, 4 runs (cell with vacuum): from 24 s (48 atoms, 4 k-points) to 94 s (96 atoms, 2 k-points) on 16 vCPUs, summing to 4.2 min.", "Together these used 13 vCPU-hours.", "These runs were for 4 cuts of its faces together."]}}